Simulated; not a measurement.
{"material": "amorphous Al₂TiO₅", "nominal_atomic_percent": {"Al": 25.0, "O": 62.5, "Ti": 12.5}, "how_its_cells_were_made": "The learned potential PET-MAD-S 1.6 cooled 6 melts of about 96 atoms (starting temperature 2900 to 3600 K) at 64 to 78 K/ps, with its pressure corrected to DFT's, to 45% of their starting temperature, and then to 300 K in a few ps. VASP, in r²SCAN+rVV10 without spin, then relaxed each glass's atoms and volume at 0 K. Springs kept the hot anions from pairing. So fast a quench leaves more disorder than a real glass has, and the composition may really crystallise or unmix.", "cell": "Number 3 of 4. One cell's values scatter about the glass's.", "atoms_in_the_cell": {"Al": 24, "O": 60, "Ti": 12}, "structure": {"method": "A learned potential's quench, last relaxed in r²SCAN+rVV10 by our DFT code.", "cubic_cell_side_angstrom": 10.072, "positions_angstrom": {"Al": [[0.43, 3.51, 4.41], [6.88, 8.71, 9.1], [5.88, 9.36, 3.87], [9.17, 5.11, 2.05], [4.95, 1.6, 6.43], [3.04, 5.69, 4.61], [6.58, 6.74, 5.56], [2.38, 1.01, 5.03], [10.02, 9.28, 8.48], [3.69, 3.24, 4.07], [7.14, 0.16, 1.33], [4.23, 3.55, 9.74], [4.99, 6.5, 8.52], [4.5, 0.63, 9.57], [4.37, 1.39, 2.23], [6.76, 7.11, 1.33], [4.8, 4.6, 6.67], [9.21, 7.13, 7.28], [9.43, 9.54, 4.22], [9.17, 6.31, 4.7], [7.47, 3.26, 0.83], [2.21, 3.29, 6.89], [6.66, 2.57, 8.15], [4.06, 8.09, 2.15]], "O": [[1.43, 0.76, 0.86], [1.55, 8.43, 2.12], [1.24, 2.26, 5.67], [8.35, 6.7, 2.03], [0.4, 8.6, 10.06], [2.87, 4.95, 6.5], [9.81, 5.0, 3.69], [0.56, 6.07, 1.41], [2.61, 7.25, 5.4], [3.15, 1.59, 3.52], [1.2, 9.87, 4.48], [5.96, 0.6, 2.6], [8.35, 3.24, 8.23], [3.59, 7.42, 7.79], [9.39, 9.87, 2.41], [1.32, 5.66, 8.73], [7.33, 5.69, 4.41], [3.67, 9.03, 3.68], [0.31, 0.88, 8.29], [5.13, 1.45, 8.15], [5.43, 7.96, 5.06], [8.73, 5.98, 8.46], [5.79, 8.12, 2.43], [4.51, 4.83, 8.54], [0.21, 2.38, 3.06], [2.88, 0.02, 9.01], [8.68, 4.47, 0.47], [4.07, 1.99, 0.58], [5.87, 5.6, 1.84], [3.33, 7.41, 0.54], [3.14, 6.55, 2.97], [3.83, 9.74, 1.31], [7.68, 3.8, 2.53], [5.02, 3.1, 2.92], [2.18, 4.21, 4.06], [3.39, 0.06, 6.22], [0.63, 3.33, 7.75], [4.65, 4.86, 4.74], [7.56, 1.21, 7.29], [7.63, 9.33, 4.31], [6.14, 3.24, 9.78], [8.13, 7.48, 5.95], [5.8, 0.42, 5.42], [5.89, 3.22, 6.66], [9.93, 7.78, 3.88], [9.21, 0.26, 5.85], [8.37, 8.77, 8.1], [0.46, 2.88, 0.26], [2.92, 2.82, 8.5], [6.09, 10.05, 9.96], [7.87, 8.66, 0.75], [0.69, 8.08, 7.46], [3.62, 2.58, 5.78], [9.04, 3.17, 5.48], [5.87, 8.84, 7.52], [8.13, 1.6, 0.95], [6.13, 7.19, 9.68], [5.75, 6.1, 6.92], [3.17, 4.48, 0.82], [0.17, 6.02, 6.18]], "Ti": [[9.7, 8.03, 1.67], [6.19, 4.6, 3.23], [4.32, 8.6, 6.47], [2.39, 5.95, 1.27], [2.01, 8.34, 3.93], [7.46, 9.75, 6.24], [9.98, 1.54, 1.61], [2.27, 9.17, 0.4], [1.81, 6.51, 7.29], [9.61, 4.5, 8.9], [9.33, 2.13, 6.83], [1.53, 1.86, 9.3]]}}, "density": {"method": "The volume that VASP's r²SCAN+rVV10 gave after the learned potential's quench.", "known_error": "It was 4% from the measured density (root mean square) in 45 oxide glasses and dense films.", "g_per_cm3": 3.55}, "thermal_conductivity": {"method": "Calculated by the harmonic theory of Allen and Feldman, in r²SCAN+rVV10 without spin, by our plane-wave PAW DFT code. That relaxed the cell's atoms again at its volume, to 0.003 eV/Å, and found its force constants by perturbation theory, at 500 eV and Γ. They were interpolated to 4×4×4 wavevectors, with the long-ranged forces of the Born charges. A mode's diffusivity sums its couplings to the others by the heat flux, and we gave that sum's delta function a Gaussian's standard deviation of 1.5 meV, which is four spacings of the lower half of the modes. The modes have Bose–Einstein statistics, and the structure is frozen at every temperature. Anharmonicity, the long free paths of sound waves, any electrons' heat and a film's interfaces are left out.", "known_error": "It usually reads low, and it failed its check on films. For about 55 bulk oxide glasses at room temperature, it gave a median 0.8 of the measured value, and 0.65 to 1.1 for eight in ten. About a quarter of those were measured as diffusivities, which we multiplied by our own heat capacities. For 19 oxide and nitride films the median was 0.8 too, but that range was 0.5 to 1.6, and it predicted the changes between one laboratory's films no better than assuming none. In–Zn and In–Ga–Zn oxides read 0.45 to 0.75, and no oxide of Hf or Zr could be checked. Other temperatures are nearly unchecked, and the cold values can be much lower still, as Si₃N₄'s was at 100 K.", "at_300_k_w_per_m_k": 1.39, "along_x_y_and_z_at_300_k_w_per_m_k": [1.4, 1.38, 1.39], "by_temperature_w_per_m_k": {"100 K": 0.541, "150 K": 0.85, "200 K": 1.09, "250 K": 1.26, "300 K": 1.39, "400 K": 1.55, "500 K": 1.65, "600 K": 1.71}}, "dielectric_response": {"method": "Perturbation theory in r²SCAN+rVV10 by our DFT code, on a shifted 2×2×2 mesh, with the ions' part from the harmonic modes at Γ. One soft mode can dominate that part in a cell.", "known_error": "These weren't themselves checked against measurements. In 356 oxide cells both constants were a median 2% above those of a method in VASP, whose static constant erred by about 25% against measured oxides. That one was 1.6 to 1.8 times too high for five of nine films with much La or Zr, and only 0.4 to 0.6 of the four highest measured constants, those of Nb₂O₅, SrTa₂O₆, LaLuO₃ and a bismuth borate.", "electronic_dielectric_constant": 3.73, "static_dielectric_constant": 15.5, "mean_born_charges_e": {"Al": 3.03, "O": -2.07, "Ti": 4.29}}, "notes_on_the_results": {"remarks": ["2 melts gave no relaxation. The relaxation stalled."]}, "run_times": ["r²SCAN+rVV10 relaxation, perturbation theory with a field and Allen–Feldman sums in our DFT code (96 atoms): 371 s on 16 vCPUs (AMD EPYC)."]}